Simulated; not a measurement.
{"step": "cyclo[CH2CH2CH2CH2CH2]* → cyclo[CH2CH2CH2CH2CH]* + H*", "face": "Mo(111)", "about": "Part of a network of reactions for the thermal atomic layer deposition of Mo on itself. The slab was cut from the crystal at rev-vdW-DF2's lattice (a = 3.149 Å), and is 9.7 Å thick, with its lowest 50% of atoms held. In rev-vdW-DF2 its surface energy is 8% above that of the lowest face that was tried, (110). In rev-vdW-DF2's tests of this slab with Cl, CO and an adatom, a finer k-mesh than the energies' moved an energy of adsorption by up to 0.03 eV (1.5%), a wider cell (where the site was the same) by 0.010 eV (0.6%), and more held layers by 0.06 eV (3.7%), where the percentages are of those energies' mean size.", "method": "Plane-wave PAW DFT in our DFT code. rev-vdW-DF2 made the structures and vibrations, from starts that learned potentials proposed, and r²SCAN+rVV10, optB88-vdW and RPBE are single points on those structures. optB88-vdW is close kin to rev-vdW-DF2, so their agreement shows little, and RPBE has no dispersion, so it binds large fragments too weakly. A star marks what is adsorbed. Each fragment is alone in its cell on a clean face, where a film that grows is crowded and rough. Energies are electronic, with no zero-point energy unless they say so. The slab is Mo84, with its lowest 42 atoms held, in a cell of 1.20 nm² by 27.5 Å, with a dipole correction. Its k-mesh is 2×2 shifted for structures and 3×3 shifted for energies, which are extrapolated from a Gaussian smearing of 0.2 eV. Each energy had a search for lower electronic states. rev-vdW-DF2's also tested for a magnet, and the other methods have spin only where it found one. Wavenumbers are with the slab held still, so by the reduced mass the stretch of a bond to one of its atoms is too low, by up to about half where that atom is much the lighter. Reactants and products are each at their lowest found, and apart, from runs that aren't among those timed here. Free molecules and solids were relaxed in rev-vdW-DF2 too, in cells and meshes of their own, and each method has one cutoff for them and the slab. Atoms count as bonded within 1.22 times the sum of their covalent radii plus 0.1 Å, and hollows of different stacking aren't told apart.", "search": "The learned potential PET-MAD began 18 scans and 40 guesses with the bonds half made, and refined the lowest, which it also tried at 24 other places. Another learned potential climbed from 32 copies of the lowest tops. DFT tried 4 of the lowest paths, and a lower one may exist. Moves between sites and conformers are taken to be faster than the step. One calculator jumped between all these structures, which is the likely cause of any warning on its trajectory's energy.", "known_errors": ["Against 15 barriers of small molecules on Ru, Rh, Ir and NiAl, derived from measurements (three are those of functionals that match molecular beams, one of them RPBE), the mean absolute error was 0.41 eV (46% of the mean size) in rev-vdW-DF2, 0.50 (55%) in r²SCAN+rVV10, 0.35 (39%) in optB88-vdW and 0.16 (18%) in RPBE. On average rev-vdW-DF2 put the 7 from the gas 0.56 eV (77%) too low, the 5 splittings on the surface 0.29 eV (31%) too low and the 3 recombinations 0.28 eV (22%) too high. In rev-vdW-DF2, 29 differences between them of over 0.2 eV (0.87 on average) were 58% off, and 86% had the right sign. So rev-vdW-DF2 missed our pass mark (0.2 eV and 25%, with differences under 50% off and 85% right in sign). RPBE met it. Trends between faces are barely tested. No measured case had a halogen, a precursor or a large ligand, or was on Mo or a silicide.", "A random 162 steps were searched again on PET-MAD alone, about three times as hard and from another seed. In rev-vdW-DF2 its top was over 0.1 eV lower (about 14% of a typical barrier) in 24, and that much higher in 11. Only 10 of the lower ones were converged saddles that lead to the products, and those were at most 0.5 eV lower.", "As a test of the program alone, VASP made r²SCAN+rVV10 single points on the same structures for 1099 steps of smaller fragments without spin. Its barriers differed from our DFT code's by a mean 0.004 eV (0.6% of their mean size), and by at most 0.03."], "outcome": "The top is a saddle that was converged on DFT's forces, with a negative curvature along its mode. DFT relaxations from its two sides gave the structures before and after it. Those could stop at 0.05 eV/Å, so either may be a shelf and no true minimum.", "top_above_the_reactants_eV": {"rev-vdW-DF2": 0.33, "r²SCAN+rVV10": 0.33, "optB88-vdW": 0.44, "RPBE": 0.63, "range": "0.30 eV, 69% of their mean size (0.11 eV without RPBE)"}, "top_above_the_free_molecule_eV": {"rev-vdW-DF2": -0.2, "r²SCAN+rVV10": -0.32, "optB88-vdW": -0.18, "RPBE": 0.86, "range": "1.18 eV, 303% of their mean size (0.14 eV without RPBE)", "signs": "differ, but only by RPBE's"}, "reaction_energy_eV": {"rev-vdW-DF2": -0.37, "r²SCAN+rVV10": -0.52, "optB88-vdW": -0.27, "RPBE": 0.0, "range": "0.52 eV, 179% of their mean size (0.25 eV without RPBE)", "signs": "too near zero to tell"}, "rates": {"about": "By transition-state theory, at kT/h over the highest in free energy of the top and the two sides, with no tunnelling, diffusion or count of equivalent paths. Where two fragments meet, a constant is per site, and is to be multiplied by both coverages. The adsorbate's atoms vibrate harmonically on a rigid slab, with imaginary modes and those under 50 cm⁻¹ raised to that, which understates the entropy of what is loosely bound.", "°C": [200, 300, 400], "forward": {"rev-vdW-DF2_zero_point_change_to_the_top_eV": -0.15, "rev-vdW-DF2_prefactor_over_the_top_at_300_°C_per_s": "2.3e+11", "log10_rate_constant_per_s": {"rev-vdW-DF2": [9.5, 9.8, 10.1], "r²SCAN+rVV10": [9.5, 9.8, 10.1], "optB88-vdW": [8.3, 8.9, 9.3], "RPBE": [6.3, 7.2, 7.8], "range": [3.2, 2.6, 2.3], "range_without_RPBE": [1.2, 0.9, 0.8]}}, "backward": {"rev-vdW-DF2_zero_point_change_to_the_top_eV": 0.01, "rev-vdW-DF2_prefactor_over_the_top_at_300_°C_per_s": "8.5e+12", "log10_rate_constant_per_s": {"rev-vdW-DF2": [5.3, 6.7, 7.6], "r²SCAN+rVV10": [3.7, 5.3, 6.5], "optB88-vdW": [5.2, 6.6, 7.6], "RPBE": [6.0, 7.3, 8.1], "range": [2.3, 2.0, 1.6], "range_without_RPBE": [1.6, 1.4, 1.1]}}, "from_the_gas": {"about": "Of an ideal gas that is trapped at every collision, and then either leaves or takes this step, on 15 sites a nm².", "collisions_per_site_and_s_at_10_Pa": [9600.0, 8800.0, 8100.0], "log10_chance_per_collision": {"rev-vdW-DF2": [-0.7, -1.2, -1.5], "r²SCAN+rVV10": [-0.1, -0.4, -0.7], "optB88-vdW": [-0.9, -1.4, -1.7], "RPBE": [-11.9, -10.5, -9.4], "range": [11.8, 10.1, 8.7], "range_without_RPBE": [0.8, 1.0, 1.0]}}}, "in_rev-vdW-DF2": {"apart": {"cyclo[CH2CH2CH2CH2CH2]*": "no bond to the slab", "cyclo[CH2CH2CH2CH2CH]*": "C to 2 Mo; C to 1 Mo; H to 1 Mo", "H*": "H to 2 Mo"}, "along_the_path": {"before": {"eV_against_the_top_on_the_structures_mesh": -0.29, "parting_C13–H15_Å": 1.13, "bonded": "no bond to the slab"}, "top": {"eV_against_the_top_on_the_structures_mesh": 0.0, "parting_C13–H15_Å": 1.5, "bonded": "C to 1 Mo (×2); H to 1 Mo; H to 2 Mo"}, "after": {"eV_against_the_top_on_the_structures_mesh": -0.34, "parting_C13–H15_Å": 2.54, "bonded": "C to 1 Mo (×2); H to 1 Mo; H to 3 Mo"}}, "at_the_top": {"bonds_to_the_slab_Å": {"C10–Mo(s)": [2.48], "H11–Mo(s)": [1.97], "C13–Mo(s)": [2.31], "H15–Mo(s)": [1.82, 2.12]}, "own_bonds_Å": {"C1–C4": 1.53, "C4–C7": 1.53, "C7–C10": 1.54, "C10–H11": 1.18, "C1–C13": 1.53, "C10–C13": 1.53}, "bader_charge_e": -0.35, "bader_charges_e": {"C1": 0.04, "C4": 0.03, "C7": 0.04, "C10": -0.06, "C13": -0.19}, "work_function_eV": {"clean": 4.27, "with_it": 3.68}, "d_band_centre_of_the_bonded_atoms_when_clean_eV": -0.15, "largest_move_of_a_slab_atom_Å": 0.2, "wavenumbers_cm-1": "779i 39 54 88 117 179 234 282 384 533 603 658 773 838 860 879 893 908 997 1019 1041 1060 1133 1151 1167 1211 1238 1247 1269 1280 1298 1400 1415 1430 1546 1592 2153 2795 2880 2932 2941 2971 2986 2999 3013", "structure_Å": "C1 0.00 0.00 3.06; H2 0.97 0.11 2.54; H3 0.22 -0.32 4.09; C4 -0.82 1.30 3.07; H5 -0.47 2.03 3.80; H6 -0.74 1.76 2.06; C7 -2.25 0.83 3.30; H8 -3.01 1.56 2.96; H9 -2.42 0.64 4.38; C10 -2.35 -0.52 2.55; H11 -2.93 -0.27 1.56; H12 -3.02 -1.26 3.00; C13 -0.92 -1.03 2.38; H14 -0.78 -2.06 2.72; H15 -0.12 -1.22 1.13; Mo(s) -1.65 -0.91 0.20; Mo(s) 0.91 -1.39 -0.72"}}, "notes": ["In RPBE the reactant lies above the free molecule at this structure, so that method's rates here mean little.", "No barrier was sought between the gas and its adsorbed state."], "run_times": ["a search for a fragment's poses with the learned potential PET-MAD (99 atoms): 580 s on 16 vCPUs (AMD EPYC).", "a search for a step's saddles with the learned potential PET-MAD (99 atoms): 544 s on 16 vCPUs (Intel Xeon).", "rev-vdW-DF2 search for a saddle and its ends in our DFT code, with the learned potential PET-MAD choosing the steps, 2 runs (99 atoms): 749 to 4,238 s each on 16 vCPUs (Intel Xeon).", "rev-vdW-DF2 relaxation of a slab in our DFT code (84 atoms): 71 s on 16 vCPUs (Intel Xeon).", "rev-vdW-DF2 single point on a slab in our DFT code, with a search for lower electronic states, 3 runs (84 to 99 atoms): 73 to 620 s each on 16 vCPUs (AMD EPYC, Intel Xeon).", "r²SCAN+rVV10 single point on a slab in our DFT code, with a search for lower electronic states, 2 runs (84 to 99 atoms): 220 to 272 s each on 16 vCPUs (AMD EPYC).", "optB88-vdW single point on a slab in our DFT code, with a search for lower electronic states, 2 runs (84 to 99 atoms): 70 to 124 s each on 16 vCPUs (AMD EPYC, Intel Xeon).", "RPBE single point on a slab in our DFT code, with a search for lower electronic states, 2 runs (84 to 99 atoms): 80 to 86 s each on 16 vCPUs (AMD EPYC).", "searches for saddles and their ends with a learned potential, and not DFT (99 atoms): 20 s on one shared H100.", "rev-vdW-DF2 force constants of an adsorbate by finite differences in our DFT code, 3 runs (99 atoms): 625 to 1,313 s each on 16 vCPUs (AMD EPYC, Intel Xeon)."]}